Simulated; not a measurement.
{"formula": "Fr2KErCl6", "space_group": "Fm-3m", "property": "band gap", "method": {"name": "HSE06, without phonons or spin–orbit coupling, but for the values that name the coupling", "program": "our DFT code", "known_error": "In our tests on 19 halides to which it gave over 6 eV, HSE06 was 2 eV narrower than the measured gap on average."}, "notes": ["Real 4f levels can lie within the gap, and absorb light below it.", "The remaining notes are on the crystal's structure and ground state.", "Nearly all the compounds of Fr from which the hull is built are copies of like elements' compounds, so a missing competing phase is likelier than usual.", "Er is calculated as trivalent, with its 4f electrons held in the core, so their moment and levels are left out. Its PAW file is pslibrary's, regenerated with an added f projector that was set by agreement with VASP.", "The ground state's values with spin–orbit coupling are our DFT code's without it, plus the changes that VASP finds in r²SCAN, since our DFT code can't add it with our PAW files that hold 4f electrons in the core."], "structure": {"cell": {"a": 11.054}, "sites": [["Fr", "8c", 0.25, 0.25, 0.25], ["K", "4a", 0, 0, 0], ["Er", "4b", 0.5, 0.5, 0.5], ["Cl", "24e", 0.2658, 0, 0]], "relaxed_in": "r²SCAN+rVV10", "starting_structure": "a guess, made by putting other elements into another crystal's structure, with its cell estimated from like compounds, by learned potentials and a fit to DFT's volumes"}, "values": {"band_gap_eV": 6.42, "gap_type": "direct", "valence_top_at": "Γ", "conduction_bottom_at": "Γ", "least_direct_gap_eV": 6.42, "band_gap_with_spin_orbit_eV": 6.39, "least_direct_gap_with_spin_orbit_eV": 6.39}, "ground_state": {"method": "r²SCAN+rVV10", "program": "our DFT code", "energy_above_hull_meV_per_atom": 0, "band_gap_eV": 5.72, "band_gap_with_spin_orbit_eV": 5.69, "magnetic_order_without_4f_moments": "none"}, "notes_on_the_results": {"notes": ["The gap with spin–orbit coupling is HSE06's, less the 0.03 eV that the coupling takes from the gap in VASP's r²SCAN on this structure. That is only an estimate. The least direct gap with it is estimated in the same way. The coupling can't be added in our DFT code, since our PAW files with 4f electrons in the core are only scalar-relativistic."]}, "run_times": {"this_property": ["Our DFT code, HSE06 single point with band energies (10 atoms, 16 k-points, bands at 2 k-points): 64 s on 16 vCPUs (Intel Xeon)."]}}